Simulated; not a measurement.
{"formula": "LaAlO3", "space_group": "I4/mcm", "property": "band gap", "method": {"name": "HSE06, without phonons or spin–orbit coupling, but for the values that name the coupling", "program": "dft"}, "notes": ["Coordinates of k are in the reciprocal axes of the conventional cell.", "The remaining notes are on the crystal's structure and ground state.", "A measured crystal that otherwise matches it is reported with a distortion to a lower symmetry, which the calculated one lacks."], "structure": {"cell": {"a": 5.353, "c": 7.608}, "sites": [["La", "4b", 0, 0.5, 0.25], ["Al", "4c", 0, 0, 0], ["O", "4a", 0, 0, 0.25], ["O", "8h", 0.225, 0.725, 0]], "relaxed_in": "r²SCAN", "starting_structure": "a calculated one from the Materials Project"}, "values": {"band_gap_eV": 4.94, "gap_type": "indirect", "valence_top_at": "zone-boundary point k = (0, 0, 1)", "conduction_bottom_at": "Γ", "least_direct_gap_eV": 5.02, "least_direct_gap_at": "Γ", "band_gap_with_spin_orbit_eV": 4.94}, "measured": ["The measured band gap is 5.6 eV, an indirect gap, at room temperature, from Tauc plots, on a single crystal, for the crystal whose published structure has space group R-3c (Nepomniashchaia et al., Optical Materials Express, 2022).", "A measured gap includes the effects of vibrations and of spin–orbit coupling, which usually narrow it, and an optical one is lower again by the exciton's binding. Where the gap is indirect, a value that isn't said to be direct or indirect may be the lowest direct gap.", "Measured on LaAlO3 (amorphous): band gap 5.6 eV.", "Measured on LaAlO3 (R-3c): band gap 5.6 eV (single crystal, optical measurement).", "Measured on LaAlO3 (perovskite, R-3c): band gap 5.6 eV.", "Measured on LaAlO3 (perovskite): band gap 5.6 eV (d-state bandgap)."], "ground_state": {"method": "r²SCAN", "program": "dft", "energy_above_hull_meV_per_atom": 0, "band_gap_eV": 4.06, "magnetic_order": "none"}, "notes_on_the_results": {"notes": ["Spin–orbit coupling doesn't change the gap in r²SCAN on this structure, and so is taken not to change HSE06's."], "on_the_method": {"known_error": "In our tests on crystals other than halides to which it gave 4 to 6 eV, HSE06 missed 14 measured band gaps by 0.4 eV on average, nearly always too narrow, and 28 edges of absorption by as much, either way."}}, "run_times": {"this_property": ["HSE06 single point with band energies, 2 runs (10 atoms, 75 k-points): 8 s (bands at 3 k-points) and 10 s (bands at 1 k-point) on 16 vCPUs (AMD EPYC).", "r²SCAN+SOC single point with band energies (10 atoms, 75 k-points, with a search for the band edges over many further k-points): 9 s on 16 vCPUs (AMD EPYC).", "Together these used 7.2 vCPU-minutes.", "Of these, the runs added for a study of the band edges with spin–orbit coupling (methods run: r²SCAN+SOC) used 2.4 vCPU-minutes.", "A calculation may also rest on runs that weren't added for it."]}}